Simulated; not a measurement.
{"material": "Fd-3m MgAl₂O₄(100) on Fm-3m Cu(100)", "what": "A dielectric film's permittivity, and the inverse capacitance of its ideal interface, calculated in r²SCAN+rVV10", "check_against_measurements": "The interface capacitance from this method failed its check against measurements, so it is only an ideal, abrupt interface's and shouldn't be taken for a real device's. On six measured capacitors it did worse than guessing, being about 60 m²/F too low for two of amorphous Al₂O₃, for which sapphire stood in, and from 7 too low to 9 too high for the others. The permittivities were far better than guessing, but also missed the bars that were set beforehand: the static one through a few crystals with soft modes, and the electronic one narrowly.", "cell": {"method": "Both lattices are from r²SCAN+rVV10 in VASP, and the electrode is strained to fit the film. This is the pair's smallest fit, whose faces needn't be those that would grow. The learned potential PET-MAD, with D3's dispersion, relaxed 32 placings and chose the endings and how the two lie. r²SCAN+rVV10 in our DFT code then relaxed the stack to 0.01 eV/Å, within any symmetry that it nearly had, and with the electrode's last 3 Å held where that potential left it. The DFT runs have no spin. It wasn't searched for unstable modes, and nothing tests whether the two would react.", "film": {"bulk_lattice_lengths_A": [8.062, 8.062, 8.062], "atoms": 77, "thickness_between_outer_atoms_A": 22.9, "plane_at_the_interface_before_relaxing": "2 O and 1 Al"}, "electrode": {"bulk_lattice_lengths_A": [3.569, 3.569, 3.569], "atoms": 30, "thickness_between_outer_atoms_A": 8.7, "plane_at_the_interface_before_relaxing": "5 Cu", "strain_in_the_plane": "+1.0% and +1.0%"}, "shortest_distance_across": "1.97 Å, from the electrode's Cu to the film's O"}, "definitions": "The permittivity is along the film's normal. For a film of thickness t, 1/C per area is t/(ε ε₀) plus this one interface's inverse capacitance, and a capacitor's other interface adds its own. t counts from where the film would begin if all its atoms had the density of its middle, and each Å by which that plane is moved into the film adds 11.29/ε m²/F. A negative value only means that the film acts thinner than t. The added oxide thickness is the same quantity in Å of SiO₂. The electrode's imperfect screening is included. A small part of that, the Fermi level's rise within its bands, was worked out from its levels outside the program. Here t counts from 1.73 Å above the electrode's highest atom. Our DFT code's own output counts t from the input's dielectric_boundary, midway between the two sides, and lacks that small part, so it prints another value.", "with_relaxed_ions": {"method": "r²SCAN+rVV10, on 5×5 k-points with 0.15 eV of Gaussian smearing. A charged sheet over the film draws in 3×10¹² electrons per cm², and the values come from a straight line through the potential's change in the film. The ions relax in its field, at 0 K, with the film free along its normal and in shear but clamped in its plane. Constant forces cancel those that the first relaxation left.", "program": "Our DFT code (PAW, 500 eV)", "known_error": "The permittivity was a median of 4% from measurements at room temperature, on 39 crystals, but four of the five measured above 30 came out 18 to 110% too high. The inverse capacitance failed its check, and in trials on about 40 stacks a thicker film, a tighter relaxation or an electrode's finer k-mesh moved it by up to 0.8 m²/F, but for one that then fell into another structure.", "warnings": ["Some of these results are doubtful; see the notes after them."], "errors_from_the_lines_bend_and_any_leak_alone": {"permittivity": 0.1, "inverse_capacitance_m2_per_F": 0.3}, "static_permittivity": 7.97, "inverse_interface_capacitance_m2_per_F": 0.1, "added_oxide_thickness_A": 0.0, "notes_on_the_results": {"warnings": ["The gate stack's results may be inaccurate because the permittivity varies by 1.5% near the middle of the film. Use a thicker film of one material."]}}, "with_frozen_ions": {"method": "r²SCAN+rVV10, on 5×5 k-points with 0.15 eV of Gaussian smearing. A charged sheet over the film draws in 3×10¹² electrons per cm², and the values come from a straight line through the potential's change in the film. The ions are frozen.", "program": "Our DFT code (PAW, 500 eV)", "known_error": "The permittivity was 5% too high on average, against 36 measured crystals. This inverse capacitance wasn't compared with measurements. A k-mesh twice as fine moved it by up to 0.3 m²/F on ten electrodes. VASP repeated it within 0.5 on five of the six stacks that had a value in both codes.", "errors_from_the_lines_bend_and_any_leak_alone": {"permittivity": 0.005, "inverse_capacitance_m2_per_F": 0.09}, "electronic_permittivity": 2.94, "inverse_interface_capacitance_m2_per_F": 0.4, "added_oxide_thickness_A": 0.1}, "bulk_crystal": {"method": "The dielectric response of the film's bulk crystal in r²SCAN+rVV10, along the film's normal, at 0 K and in a fixed cell", "program": "our DFT code", "known_error": "Against measurements, the electronic value was 5% too high on average (41 crystals). The static one was a median of 5% off (43), but up to 60% too high where a mode is soft, and over three times too high in rutile.", "pressure_at_this_lattice_GPa": 0.7, "static_permittivity": 7.88, "electronic_permittivity": 2.94}, "structure": {"about": "As relaxed above. The first 77 atoms are the film's.", "cell_in_the_plane_A": [[5.7, 0.0], [0.0, 5.7]], "symbols": "O Al O Mg O O Al Al O O Mg O O Al Al O O Mg O O Al Al O O Mg O O Al Al O O Mg O O Al Al O O Mg O O Al Al O O Mg O O Al Al O O Mg O O Al Al O O Mg O O Al Al O O Mg O O Al Al O O Mg O Al O Cu Cu Cu Cu Cu Cu Cu Cu Cu Cu Cu Cu Cu Cu Cu Cu Cu Cu Cu Cu Cu Cu Cu Cu Cu Cu Cu Cu Cu Cu", "positions_A": "4.16 0.38 39.09; 2.84 1.13 38.47; 1.27 1.76 38.53; 5.63 0.26 37.94; 2.79 3.97 36.85; 2.97 1.53 36.72; 1.36 2.77 36.81; 4.22 2.90 36.48; 5.59 1.59 36.47; 5.66 4.13 36.72; 2.89 5.55 35.69; 4.44 2.93 34.67; 1.26 2.86 34.80; 0.05 4.30 34.66; 5.71 1.43 34.63; 1.31 5.70 34.56; 4.45 5.69 34.53; 2.81 2.85 33.63; 0.03 1.28 32.74; 0.05 4.44 32.73; 4.30 -0.01 32.63; 1.45 0.00 32.62; 2.87 4.43 32.51; 2.87 1.27 32.51; 0.02 2.86 31.62; 1.60 0.00 30.71; 4.15 0.00 30.72; 2.87 1.43 30.60; 2.87 4.28 30.60; 4.14 2.85 30.49; 1.60 2.85 30.49; 5.72 0.00 29.59; 2.87 4.12 28.69; 2.87 1.58 28.69; 1.45 2.85 28.58; 4.30 2.85 28.58; 0.02 1.58 28.47; 5.72 4.12 28.47; 2.87 0.00 27.57; 4.45 2.85 26.67; 1.29 2.85 26.67; 0.02 4.28 26.56; 0.02 1.43 26.56; 1.29 0.00 26.45; 4.45 0.00 26.45; 2.87 2.85 25.55; 5.72 1.27 24.65; 5.72 4.43 24.65; 4.30 0.00 24.54; 1.45 0.00 24.54; 2.87 4.43 24.44; 2.87 1.27 24.43; 5.73 2.85 23.53; 1.60 0.00 22.63; 4.14 0.00 22.63; 2.87 1.43 22.52; 2.87 4.28 22.53; 4.14 2.86 22.42; 1.60 2.86 22.41; 0.02 5.65 21.51; 2.88 4.12 20.60; 2.88 1.58 20.62; 1.46 2.87 20.49; 4.29 2.86 20.51; 0.03 1.58 20.47; 5.72 4.09 20.35; 2.95 0.01 19.50; 4.44 2.78 18.53; 1.29 2.77 18.57; 5.65 4.25 18.37; 5.73 1.35 18.66; 1.34 5.68 18.38; 4.54 0.02 18.44; 2.86 2.66 17.33; 0.26 4.34 16.55; 1.74 5.31 16.63; 2.30 1.21 16.20; 0.66 3.37 6.00; 1.23 1.66 7.69; 0.66 3.37 9.46; 1.23 1.65 11.20; 0.68 3.37 12.94; 1.16 1.70 14.67; 1.80 5.65 6.00; 2.37 3.94 7.69; 1.80 5.64 9.44; 2.37 3.94 11.20; 1.79 5.64 12.96; 2.49 3.94 14.70; 4.08 4.51 6.00; 4.65 2.80 7.69; 4.08 4.51 9.45; 4.65 2.80 11.19; 4.08 4.53 12.92; 4.65 2.80 14.65; 5.22 1.09 6.00; 0.09 5.08 7.69; 5.22 1.09 9.46; 0.10 5.08 11.19; 5.21 1.07 12.98; 0.00 5.03 14.70; 2.94 2.23 6.00; 3.51 0.52 7.69; 2.93 2.23 9.45; 3.50 0.52 11.19; 2.94 2.22 12.93; 3.55 0.54 14.73"}, "run_times": ["structure search with the learned potential PET-MAD and D3 (107 atoms): 250 s on 16 vCPUs (Intel Xeon).", "r²SCAN+rVV10 relaxation of the stack in our DFT code (107 atoms): 630 s on 16 vCPUs (AMD EPYC).", "r²SCAN+rVV10 gating of the stack with frozen ions in our DFT code (107 atoms): 631 s on 16 vCPUs (AMD EPYC).", "r²SCAN+rVV10 gating of the stack with relaxed ions in our DFT code (107 atoms): 1,402 s on 32 vCPUs (AMD EPYC).", "r²SCAN+rVV10 dielectric response of the bulk crystal in our DFT code (14 atoms): 46 s on 16 vCPUs (AMD EPYC)."]}